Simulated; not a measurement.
{"formula": "LaBiO2S", "space_group": "P2_1/m", "property": "band gap under pressure", "method": {"name": "r²SCAN, from cells of slightly less and more volume with the shape and atoms relaxed, at 0 K", "program": "dft", "known_error": "In our tests of r²SCAN on nine mostly stiff crystals without moments, the gap's dE/d ln V was on average 1.0 eV from the measured one and its dE/dP 7 meV per GPa, though a soft crystal's error per GPa can be many times that."}, "notes": ["The slopes leave out spin–orbit coupling, which can change them.", "The remaining notes are on the crystal's structure and ground state.", "Without spin–orbit coupling, the gap in r²SCAN of a compound of Pb, Bi or Po can be far wider than the real one, as it is in PbTe and Bi₂Te₃.", "With spin–orbit coupling a gap in r²SCAN is usually too narrow, so it needn't be nearer the real one than the gap without."], "caution": "Some of these results are doubtful; see the notes after them.", "values": {"gap_slope_with_pressure_meV_per_GPa": -2.7, "gap_slope_with_log_volume_eV": 0.2, "least_direct_gap_slope_with_log_volume_eV": -0.53, "hydrostatic_bulk_modulus_GPa": 73.2}, "structure": {"cell": {"a": 6.617, "b": 4.132, "c": 7.788, "beta": 106.93}, "sites": [["La", "2e", 0.2023, 0.25, 0.4309], ["Bi", "2e", 0.1867, 0.25, 0.919], ["O", "2e", 0.9801, 0.25, 0.1033], ["O", "2e", 0.9846, 0.25, 0.6383], ["S", "2e", 0.5616, 0.25, 0.2874]], "relaxed_in": "r²SCAN", "starting_structure": "a calculated one from the Alexandria database"}, "ground_state": {"method": "r²SCAN", "program": "dft", "energy_above_hull_meV_per_atom": 43, "band_gap_eV": 2.88, "band_gap_with_spin_orbit_eV": 2.52, "magnetic_order": "none"}, "notes_on_the_results": {"notes": ["With 2% less and more volume (steps of 0.02 in ln V), and the shape and atoms relaxed, the pressure changes by +1.55 and −1.38 GPa, which is a bulk modulus of 73.2 GPa. Each 1% of volume changes a by 0.46%, b by 0.25% and c by 0.27%, and the angles too.", "The r²SCAN gap changes by −8 meV when squeezed and by 0 meV when stretched, so dE/d ln V is 0.20 eV and dE/dP is −2.7 meV per GPa. The two sides differ, so that slope is rough.", "The least direct gap changes by +8 meV when squeezed and by −14 meV when stretched, so its dE/d ln V is −0.53 eV and its dE/dP is 7.2 meV per GPa. The two sides differ, so that slope is rough.", "A slope of under 1 eV in the volume is within the method's error, so even its sign is unsure."]}, "run_times": {"this_property": ["r²SCAN relaxation in a fixed cell, 9 runs (10 atoms, 200 k-points): from 11 s (3 steps) to 22 s (6 steps) on 16 vCPUs (AMD EPYC), summing to 2.4 min.", "r²SCAN single point with band energies, 3 runs (10 atoms, 50 k-points, bands at 58 k-points): 14 to 15 s each on 4 vCPUs (AMD EPYC), summing to 44 s.", "Together these used 41 vCPU-minutes."]}}